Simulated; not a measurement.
{"formula": "Rb2CoI4", "space_group": "P2_1/m", "property": "band gap and magnetic moments under pressure", "method": {"name": "r²SCAN+U+rVV10 (U = 2.3 eV on Co), from cells of slightly less and more volume with the shape and atoms relaxed, at 0 K", "program": "dft", "known_error": "In our tests of r²SCAN on nine mostly stiff crystals without moments, the gap's dE/d ln V was on average 1.0 eV from the measured one and its dE/dP 7 meV per GPa, though a soft crystal's error per GPa can be many times that, and those tests say nothing of a magnet's slopes."}, "notes": ["The slopes leave out spin–orbit coupling, which can change them.", "The remaining notes are on the crystal's structure and ground state.", "In our tests on five chlorides and bromides, the gap in r²SCAN with a U was up to 1.5 eV too narrow.", "With spin–orbit coupling a gap in r²SCAN+U+rVV10 is usually too narrow, so it needn't be nearer the real one than the gap without.", "r²SCAN+U+rVV10 can choose the wrong magnetic order, or give one to a crystal that really has none."], "caution": "The crystal's structure or ground state is in some doubt; see the notes after the results.", "values": {"gap_slope_with_pressure_meV_per_GPa": -160, "gap_slope_with_log_volume_eV": 1.81, "least_direct_gap_slope_with_log_volume_eV": 1.77, "log_moment_slope_with_log_volume": 0.04, "hydrostatic_bulk_modulus_GPa": 11.3}, "structure": {"cell": {"a": 7.582, "b": 8.03, "c": 10.288, "beta": 109.76}, "sites": [["Rb", "2e", 0.1972, 0.25, 0.0377], ["Rb", "2e", 0.2972, 0.25, 0.5866], ["Co", "2e", 0.8014, 0.25, 0.2146], ["I", "2e", 0.5804, 0.25, 0.3607], ["I", "2e", 0.631, 0.25, 0.9459], ["I", "4f", 0.0242, 0.5056, 0.2792]], "relaxed_in": "r²SCAN+U+rVV10 (U = 2.3 eV on Co)", "starting_structure": "a measured one from the Crystallography Open Database"}, "ground_state": {"method": "r²SCAN+U+rVV10", "program": "dft", "energy_above_hull_meV_per_atom": 0, "band_gap_eV": 2.57, "band_gap_with_spin_orbit_eV": 2.4, "magnetic_order": "antiferromagnetic"}, "notes_on_the_results": {"notes": ["With 2% less and more volume (steps of 0.02 in ln V), and the shape and atoms relaxed, in the same magnetic order, the pressure changes by +0.24 and −0.21 GPa, which is a bulk modulus of 11.3 GPa. Each 1% of volume changes a by 0.49%, b by 0.36% and c by 0.11%, and the angles too.", "The r²SCAN+U+rVV10 gap changes by −37 meV when squeezed and by +35 meV when stretched, so dE/d ln V is 1.81 eV and dE/dP is −160.0 meV per GPa.", "The least direct gap changes by −36 meV when squeezed and by +35 meV when stretched, so its dE/d ln V is 1.77 eV and its dE/dP is −156.5 meV per GPa.", "The integral of the spin density's size, which is 0.43 μB per atom, changes by −0.08% when squeezed and by +0.07% when stretched, so d ln m/d ln V is 0.04.", "The remaining notes are on the crystal's structure and ground state.", "The ground state's band edges weren't searched for again with spin–orbit coupling, so its gap with that may be too wide."]}, "run_times": {"this_property": ["r²SCAN+U+rVV10 relaxation in a fixed cell, 11 runs (28 atoms, 40 k-points, spin-polarised): from 76 s (1 step) to 3.4 min (4 steps) on 16 vCPUs (AMD EPYC), summing to 27 min.", "r²SCAN+U+rVV10 single point with band energies, 3 runs (28 atoms, 40 k-points, bands at 41 k-points, spin-polarised): 2.1 to 2.2 min each on 16 vCPUs (AMD EPYC), summing to 6.6 min.", "Together these used 8.9 vCPU-hours."]}}